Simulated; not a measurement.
{"formula": "LiMgPtSn", "space_group": "F-43m", "property": "Mössbauer parameters", "of": {"nucleus": "119Sn"}, "method": {"name": "r²SCAN", "program": "dft", "known_error": "In our tests its isomer shifts missed 27 measured ones by 0.12 mm/s on average, and its splittings were typically a quarter off, and too large for tin(II)."}, "notes": ["The parameters are for atoms at rest. Velocities are for the γ ray of 23.87 keV.", "The isomer shift is against CaSnO₃ or SnO₂, from the density at the nucleus by a straight line that is fitted to the measured shifts of 27 sites. How well it ranks similar crystals hasn't been tested.", "The values leave out spin–orbit coupling."], "values": {"sites": {"Sn": {"isomer_shift_mm_per_s": 1.53, "quadrupole_splitting_mm_per_s": 0}}}, "structure": {"cell": {"a": 6.439}, "sites": [["Li", "4a", 0, 0, 0], ["Mg", "4c", 0.25, 0.25, 0.25], ["Pt", "4b", 0.5, 0.5, 0.5], ["Sn", "4d", 0.75, 0.75, 0.75]], "relaxed_in": "r²SCAN", "starting_structure": "a measured one from the Crystallography Open Database"}, "ground_state": {"method": "r²SCAN", "program": "dft", "energy_above_hull_meV_per_atom": 0, "magnetic_order": "none"}, "notes_on_the_results": {"notes": ["By Löwdin's projections, Sn's valence shell holds 1.50 s and 3.65 p electrons. These counts move charge from anions to cations, so they compare only between sites with like neighbours, and to about 0.03 electron. In a few test crystals an s electron was worth about +3.6 mm/s of shift, and a p electron −0.4."]}, "run_times": {"this_property": ["r²SCAN single point with electric field gradients, 2 runs (4 atoms): 9 s (18×18×18 k-mesh) and 19 s (25×25×25 k-mesh) on 4 vCPUs (AMD EPYC).", "r²SCAN single point (4 atoms, 15×15×15 k-mesh): 9 s on 4 vCPUs (AMD EPYC).", "Together these used 2.5 vCPU-minutes."]}}